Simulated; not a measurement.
{"formula": "Na2MnCl4", "space_group": "Pbam", "property": "electric field gradients and quadrupole couplings", "method": {"name": "r²SCAN+U (U = 1.7 eV on Mn)", "program": "dft", "known_error": "In our tests on 74 crystals, none a known magnet or with a U, 83 quadrupole couplings lay typically 10% from the measured ones, but small ones can be far off, and in four salts with nearly degenerate d orbitals Fe's Mössbauer splittings were mostly 1.6 to 3 times too large."}, "notes": ["The gradients are for atoms at rest. Vzz is the tensor's principal value of largest size. A coupling is the size of eQVzz/h, for the isotope's tabulated quadrupole moment Q (Stone, IAEA, INDC(NDS)-0833, 2021). A site's number counts its element's sites in the structure's order.", "The gradients are those of the magnetic state, whose order, uneven filling of the orbitals or slight distortion can give a site a gradient or an asymmetry that the structure's symmetry forbids. Where it makes a site's atoms differ, the largest is given. An NQR line leaves out the hyperfine field of that order, which would split it.", "The remaining notes are on the crystal's structure and ground state.", "A real form can lie above another if it is made at high pressure or temperature. DFT can also misrank two forms, as r²SCAN puts rutile above anatase, and hcp Co above bcc.", "In our tests on five chlorides and bromides, the gap in r²SCAN with a U was up to 1.5 eV too narrow.", "r²SCAN+U can choose the wrong magnetic order, or give one to a crystal that really has none."], "caution": "Some of these results are doubtful; see the notes after them.", "values": {"sites": {"Na": {"Vzz_1e21_V_per_m2": -0.44, "asymmetry": 1.0, "isotope": "23Na", "quadrupole_coupling_size_MHz": 1.11, "highest_NQR_line_MHz": 0.643}, "Mn": {"Vzz_1e21_V_per_m2": -2.34, "asymmetry": 0.59, "isotope": "55Mn", "quadrupole_coupling_size_MHz": 18.7, "highest_NQR_line_MHz": 5.28}, "Cl1": {"Vzz_1e21_V_per_m2": -4.84, "asymmetry": 0.31, "Vzz_axis": "at 89° to its shortest bond (to Mn)", "isotope": "35Cl", "quadrupole_coupling_size_MHz": 9.56, "highest_NQR_line_MHz": 4.85}, "Cl2": {"Vzz_1e21_V_per_m2": 3.84, "asymmetry": 0.11, "Vzz_axis": "towards a neighbouring Mn", "isotope": "35Cl", "quadrupole_coupling_size_MHz": 7.59, "highest_NQR_line_MHz": 3.8}}}, "structure": {"cell": {"a": 6.918, "b": 11.899, "c": 3.845}, "sites": [["Na", "4g", 0.086, 0.319, 0], ["Mn", "2b", 0, 0, 0.5], ["Cl", "4g", 0.2405, 0.044, 0], ["Cl", "4h", 0.1223, 0.8018, 0.5]], "relaxed_in": "r²SCAN+U (U = 1.7 eV on Mn)", "starting_structure": "a measured one from the Crystallography Open Database"}, "ground_state": {"method": "r²SCAN+U", "program": "dft", "energy_above_hull_meV_per_atom": 8, "magnetic_order": "antiferromagnetic", "kind_of_order_is_decided_in_this_method": false}, "notes_on_the_results": {"notes": ["By Löwdin's projections, Cl1's p orbital along the axis of Vzz holds 1.94 electrons, and the two across it 1.88 each on average; Cl2's p orbital along the axis of Vzz holds 1.87 electrons, and the two across it 1.93 each on average. These counts move charge from anions to cations, so they compare only between sites with like neighbours, and to about 0.03 electron. In our tests an imbalance of under 0.2 electron followed the gradient poorly.", "Where the asymmetry is near 1, Vzz's sign and axis say little.", "The remaining notes are on the crystal's structure and ground state.", "The crystal lies 8 meV per atom above another structure of this formula, one from Alexandria in space group Cmmm.", "The magnetic order is undecided, since the lowest states are too close to rank with confidence.", "The gap depends on the order: in r²SCAN+U and on the same k-points, another state, with a net moment of 5.0 μB per formula unit, has a gap that is 0.11 eV narrower."]}, "run_times": {"this_property": ["r²SCAN+U single point with electric field gradients (14 atoms, 120 k-points, spin-polarised): 21 s on 16 vCPUs (AMD EPYC).", "r²SCAN+U single point (14 atoms, 120 k-points, spin-polarised): 23 s on 16 vCPUs (AMD EPYC).", "Together these used 12 vCPU-minutes."]}}